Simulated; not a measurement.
{"formula": "Tl2CaPaTe4", "space_group": "P2/m", "property": "effective masses", "method": {"name": "r²SCAN+rVV10 without spin–orbit coupling or phonons, as the bare bands' conductivity masses, averaged over each edge's carriers at 300 K", "program": "The DFT code and BoltzTraP2 26.3.1"}, "notes": ["A carrier's mass is the harmonic mean over directions.", "The distance to the next band is the least at one k-point, among the states within 0.1 eV of the edge.", "The moments are held in their order, which a real crystal may have lost at 300 K. Another order, even of nearly the same energy, can halve or double a heavy mass.", "Values are capped at 50 mₑ. A heavier mass is only rough, and the interpolation's noise can make it far too light.", "In reality an actinide's 5f bands are much changed by spin–orbit coupling and by correlation, which are left out, so the figures for any edge that is made of them are only a rough guide.", "The remaining notes are on the crystal's structure and ground state.", "Few compounds of Pa have been made, so a missing competing phase is likelier than usual.", "A partly filled 5f shell has several states in r²SCAN, and a calculation can end in one that is up to 0.1 eV per atom above the lowest, with another gap and another ranking of the magnetic orders.", "With spin–orbit coupling a gap in r²SCAN+rVV10 is usually too narrow, so it needn't be nearer the real one than the gap without.", "r²SCAN+rVV10 can choose the wrong magnetic order, or give one to a crystal that really has none."], "caution": "Some of these results are doubtful; see the notes after them.", "values": {"electron_mass_mₑ": 5.4, "electron_masses_by_direction_mₑ": {"along b": 2.5, "at 11° from c": 9.2, "at 11° from the normal to the bc plane": 18}, "electron_density_of_states_mass_mₑ": 3.6, "effective_density_of_conduction_states_at_300_K_per_cm3": 1.7e+20, "distance_to_the_next_conduction_band_of_its_spin_eV": 0.07, "hole_mass_mₑ": 0.56, "hole_masses_by_direction_mₑ": {"along b": 0.19, "along c": "over 50", "normal to the bc plane": "over 50"}, "hole_density_of_states_mass_mₑ": 2.8, "effective_density_of_valence_states_at_300_K_per_cm3": 1.2e+20, "distance_to_the_next_valence_band_of_its_spin_eV": 0.68}, "structure": {"cell": {"a": 7.757, "b": 4.463, "c": 8.484, "beta": 107.36}, "sites": [["Tl", "1a", 0, 0, 0], ["Tl", "1e", 0.5, 0.5, 0], ["Ca", "1f", 0, 0.5, 0.5], ["Pa", "1g", 0.5, 0, 0.5], ["Te", "2m", 0.25, 0, 0.7176], ["Te", "2n", 0.2665, 0.5, 0.2803]], "relaxed_in": "r²SCAN+rVV10", "starting_structure": "a calculated one from the Alexandria database"}, "ground_state": {"method": "r²SCAN+rVV10", "program": "dft", "energy_above_hull_meV_per_atom": 22, "magnetic_order": "antiferromagnetic", "kind_of_order_is_decided_in_this_method": false}, "notes_on_the_results": {"notes": ["Spin–orbit coupling, which is left out, takes much of r²SCAN+rVV10's gap, so the real masses may be far from these, and even several times lighter.", "Holes: 0.19 mₑ along b, 110 along c and 2900 normal to the bc plane, with a harmonic mean of 0.56. Their density-of-states mass, with all bands and valleys, is 2.77 mₑ. At the edge's own wavevector, the next band of its spin lies 0.74 eV lower. Among the states within 0.1 eV of the edge, that vertical distance falls to about 0.68 eV.", "The gap of these bands, 0.14 eV, is well under HSE06's, 1.12, so a light band's mass is probably too light.", "The magnetic cell is twice as large as the crystal's primitive cell. That folds the bands, so the next band can be the same one, brought from another wavevector.", "The remaining notes are on the crystal's structure and ground state.", "The ground state's moments on protactinium are the spins alone, without the orbital moments that spin–orbit coupling brings. The real moments on protactinium, and their order, may be quite different, or they may vanish.", "The magnetic order is undecided, since the lowest states are too close to rank with confidence.", "In r²SCAN+rVV10, a gap as narrow as this crystal's is often half the real one, or less."], "on_the_method": {"known_error": "We have no test on magnets or on bands as narrow as its electrons', whose masses depend strongly on the functional, and whose real carriers often hop as small polarons."}}, "run_times": {"this_property": ["r²SCAN+rVV10 single point with band energies, 6 runs (16 atoms, 168 k-points, spin-polarised): from 39 s (bands at 33 k-points) to 3.6 min (bands at 320 k-points) on 16 vCPUs, summing to 13 min.", "BoltzTraP2, band interpolation and Boltzmann transport (16 atoms, 14 bands, 639 irreducible k-points): 17 s on 4 vCPUs (Intel Xeon).", "Together these used 3.5 vCPU-hours."]}}